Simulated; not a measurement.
{"formula": "Ti4CoSn", "space_group": "P4/mcc", "property": "Bader charges", "method": {"name": "r²SCAN, with Bader's analysis of the density", "program": "our DFT code", "known_error": "In our tests on over 100 crystals, our DFT code's and VASP's mean charges of an element differed by 0.01 e in the median, and by about 0.3 e at most, in perchlorates, where our DFT code's match a calculation with all the electrons."}, "notes": ["A Bader charge is not an oxidation state: in a salt it's usually smaller, and in an alloy it also counts how the atoms share the space.", "Our own script averages the atoms' charges, and gives any maximum of the density on a bond between two like atoms of a non-metal or metalloid to those atoms.", "Electrons between the atoms, as in an electride, count as an atom's unless the density has a maximum there.", "The values leave out spin–orbit coupling.", "The remaining notes are on the crystal's structure and ground state.", "r²SCAN puts the magnetic metals Cr, Fe and Co too low in energy beside many of their compounds, so one that has been made can seem unstable, most of all where that element is among its competing phases."], "caution": "The crystal's structure or ground state is in some doubt; see the notes after the results.", "values": {"mean_charges_e": {"Ti": 0.88, "Co": -2.13, "Sn": -1.38}, "mean_basin_volumes_Å3": {"Ti": 14.0, "Co": 20.3, "Sn": 26.3}}, "structure": {"cell": {"a": 6.202, "c": 5.34}, "sites": [["Ti", "8m", 0.1325, 0.3178, 0], ["Co", "2a", 0, 0, 0.25], ["Sn", "2c", 0.5, 0.5, 0.25]], "relaxed_in": "r²SCAN", "starting_structure": "a guess, made by putting other elements into a structure that a learned potential had relaxed, and scaling its cell"}, "ground_state": {"method": "r²SCAN", "program": "our DFT code", "energy_above_hull_meV_per_atom": 215, "magnetic_order": "antiferromagnetic", "kind_of_order_is_decided_in_this_method": false}, "notes_on_the_results": {"notes": ["The remaining notes are on the crystal's structure and ground state.", "The magnetic order is undecided, since the lowest states are too close to rank with confidence. DFT often gives a metal weak moments that the real one lacks, so this one's may not be real."]}, "run_times": {"this_property": ["Our DFT code, r²SCAN single point with Bader charges (12 atoms, 432 k-points, spin-polarised): 51 s on 16 vCPUs (AMD EPYC)."]}}